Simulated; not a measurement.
{"material": "HfB₂ on Si(111)", "family": "metallic compounds on silicon and germanium", "design": {"semiconductor": "Si", "face": "(111)", "contact": "HfB2"}, "name": "HfB₂ on Si(111)", "semiconductor": "Si", "semiconductor_face": "(111)", "contact": "HfB2", "contact_structure": "AlB₂ type", "contact_space_group": "P6/mmm", "spin": "none, so any magnetic order is left out", "terminating_element": null, "segregated_element": null, "method": "Periodic cells of alternating semiconductor and contact, each with two interfaces and its own orientation of the contact, which takes the strain. The learned potential PET-MAD chose each cell's endings and arrangement. Our DFT code then relaxed all but the semiconductor's middle in r²SCAN (PAW, 480 eV). A barrier joins r²SCAN's Fermi level to the bulk's HSE06 band edges through the electrostatic potential in that middle, with spin–orbit coupling in the valence edge. It and the interface energy are means of the cell's two interfaces. The interface energy is against the bulk semiconductor and the strained contact, whose strain energy is the learned potential's, at the chemical potentials given, which are in the middle of any range that is left free, and against the pure element for any added atoms. That with no reservoir has each cell at the potentials that favour it least, of those that the two crystals allow. A relaxation has settled once its forces are under 0.12 eV/Å and the next step promises under 0.03 eV, or once they are under 0.35 eV/Å and two steps have gained under 0.03 eV.", "check_against_measurements": {"summary": "This method failed its comparison with measurements on such contacts. Against published barriers of 12 compound contacts on Si and Ge, half of them sputtered nitrides and most with one reading, it was 0.30 eV off (root mean square). The difference between two contacts was 0.36 eV off, which is worse than the 0.26 eV of predicting none, and had the right sign in only 7 of 18 pairs that differ by 0.2 eV or more. Three of the nitrides, including the worst miss, had an amorphous layer at the interface, which the calculation lacks, but it fails without them too. SiGe and interface energies are unchecked. So these values are this method's, and aren't known to be a real contact's.", "properties": {}}, "notes": ["every interface is clean and at 0 K; the search lets the outer 3 to 4 Å of each crystal mix, which for a reactive metal can take up most or all of the contact, as that may be only 11 Å thick", "the search is short and can miss the lowest arrangement, and the barriers have no image lowering or band bending", "the k-mesh is shifted to leave out the zone's centre, so states at a band's very edge aren't sampled; a negative barrier means that the Fermi level lies in the band, and its size is rough", "VASP supplied the band edges' small steps from the k-mesh to the true extrema, and the spin–orbit shift"], "electron_barrier_eV": 0.47, "hole_barrier_eV": 0.65, "hse06_band_gap_eV": 1.12, "interface_energy_J_per_m2": 1.86, "interface_energy_with_no_reservoir_J_per_m2": 3.19, "values_are": "means over the cells", "cells_without_a_result": 0, "barrier_standard_error_eV": 0.13, "barrier_standard_error_is": "from these cells' scatter", "chemical_potentials_against_the_elements_eV": {"Si": 0.0, "Hf": -1.6, "B": -0.8}, "cells": [{"contact_face": "(0001)", "contact_strains_percent": [2.0, 2.0], "area_angstrom2": 115.3, "formula": "B104Hf65Si140", "electron_barrier_eV": 0.34, "hole_barrier_eV": 0.78, "interface_energy_J_per_m2": 1.88, "rough_electron_barriers_at_the_semiconductors_upper_and_lower_faces_from_the_field_in_its_middle_eV": [0.42, 0.26], "k_mesh": [4, 4, 1], "largest_force_eV_per_angstrom": 0.094, "relaxation_settled": true, "thickest_mixed_layer_angstrom": 0.0, "contact_atoms": 169, "contact_atoms_over_3.6_angstrom_from_the_semiconductors": 143, "structure_from_the_learned_potential": {"lattice_angstrom": [[11.539, 0.0, 0.0], [-5.77, 9.993, 0.0], [-0.174, 0.574, 39.949]], "species": ["B", "B", "B", "B", "B", "B", "B", "B", "B", "B", "B", "B", "B", "B", "B", "B", "B", "B", "B", "B", "B", "B", "B", "B", "B", "B", "Hf", "Hf", "Hf", "Hf", "Hf", "Hf", "Hf", "Hf", "Hf", "Hf", "Hf", "Hf", "Hf", "Si", "Si", "Si", "Si", "Si", "Si", "Si", "Si", "Si", "Si", "Si", "Si", "Si", "Si", "Si", "Si", "Si", "Si", "Si", "Si", "Si", "Si", "Si", "Si", "Si", "Si", "Si", "Si", "Si", "Si", "Si", "Si", "Si", "Si", "Si", "Si", "Si", "Si", "Si", "Si", "Si", "Si", "Si", "Si", "Si", "Si", "Si", "Si", "Si", "Si", "Si", "Si", "Si", "Si", "Si", "Si", "Si", "Si", "Si", "Si", "Si", "Si", "Si", "Si", "Si", "Si", "Si", "Si", "Si", "Si", "Si", "Si", "Si", "Si", "Si", "Si", "Si", "Si", "Si", "Si", "Si", "Si", "Si", "Si", "Si", "Si", "Si", "Si", "Si", "Si", "Si", "Si", "Si", "Si", "Si", "Si", "Si", "Si", "Si", "Si", "Si", "Si", "Si", "Si", "Si", "Si", "Si", "Si", "Si", "Si", "Si", "Si", "Si", "Si", "Si", "Si", "Si", "Si", "Si", "Si", "Si", "Si", "Si", "Si", "Si", "Si", "Si", "Si", "Si", "Si", "Si", "Si", "Si", "Si", "Si", "Si", "Si", "Si", "Si", "Si", "Hf", "Hf", "Hf", "Hf", "Hf", "Hf", "Hf", "Hf", "Hf", "Hf", "Hf", "Hf", "Hf", "B", "B", "B", "B", "B", "B", "B", "B", "B", "B", "B", "B", "B", "B", "B", "B", "B", "B", "B", "B", "B", "B", "B", "B", "B", "B", "Hf", "Hf", "Hf", "Hf", "Hf", "Hf", "Hf", "Hf", "Hf", "Hf", "Hf", "Hf", "Hf", "B", "B", "B", "B", "B", "B", "B", "B", "B", "B", "B", "B", "B", "B", "B", "B", "B", "B", "B", "B", "B", "B", "B", "B", "B", "B", "Hf", "Hf", "Hf", "Hf", "Hf", "Hf", "Hf", "Hf", "Hf", "Hf", "Hf", "Hf", "Hf", "B", "B", "B", "B", "B", "B", "B", "B", "B", "B", "B", "B", "B", "B", "B", "B", "B", "B", "B", "B", "B", "B", "B", "B", "B", "B", "Hf", "Hf", "Hf", "Hf", "Hf", "Hf", "Hf", "Hf", "Hf", "Hf", "Hf", "Hf", "Hf"], "cartesian_positions_angstrom": [[4.591, 1.518, -14.981], [4.141, 9.899, -14.982], [-2.894, 5.318, -14.978], [5.955, 9.388, -14.97], [1.038, 2.496, -14.971], [1.945, 5.58, -14.971], [-0.72, 3.0, -14.968], [5.511, 4.562, -14.966], [5.072, 6.336, -14.968], [7.714, 2.248, -14.969], [3.241, 0.204, -14.965], [-3.355, 7.145, -14.965], [1.487, 0.684, -14.961], [-0.271, 7.908, -14.966], [1.043, 9.174, -14.963], [6.414, 7.628, -14.96], [9.471, 1.714, -14.962], [-2.063, 8.422, -14.957], [6.374, 0.995, -14.959], [7.3, 4.037, -14.958], [2.826, 8.638, -14.958], [4.156, 3.288, -14.955], [2.38, 3.798, -14.954], [3.271, 6.846, -14.953], [-1.144, 4.812, -14.955], [0.184, 6.093, -14.95], [-0.307, 1.126, -13.372], [6.931, 5.855, -13.361], [-0.786, 9.762, -13.358], [2.787, 1.999, -13.347], [4.63, 8.105, -13.345], [-1.578, 6.641, -13.338], [3.738, 5.109, -13.286], [0.637, 4.261, -13.284], [1.461, 7.369, -13.282], [8.119, 0.43, -13.281], [9.087, 3.5, -13.272], [5.936, 2.811, -13.267], [-3.828, 8.907, -13.088], [5.608, 5.444, -11.192], [0.019, 2.445, -11.189], [7.714, 2.222, -11.198], [4.212, 2.021, -11.188], [1.94, 5.557, -11.184], [0.177, 8.767, -11.186], [-2.247, 5.359, -11.188], [3.83, 9.268, -11.188], [-5.443, 9.989, -10.871], [-3.986, 6.973, -10.86], [-2.092, 9.701, -10.859], [2.142, 3.293, -10.676], [3.805, 6.855, -10.679], [-0.12, 6.508, -10.67], [5.864, 3.324, -10.297], [7.654, 0.064, -10.299], [9.592, 3.276, -10.298], [0.083, 0.022, -8.416], [7.642, 6.727, -8.411], [-1.94, 9.916, -8.41], [1.99, 3.309, -8.283], [3.844, 6.723, -8.285], [-0.042, 6.624, -8.28], [7.716, 0.02, -8.026], [5.785, 3.309, -8.024], [9.599, 3.343, -8.024], [1.976, 1.086, -7.505], [5.77, 7.83, -7.504], [-1.962, 7.744, -7.502], [1.891, 7.742, -7.461], [3.847, 4.492, -7.46], [0.056, 4.424, -7.459], [9.704, 1.089, -7.439], [7.68, 4.531, -7.438], [5.712, 1.053, -7.438], [7.693, 4.442, -5.104], [5.77, 7.773, -5.104], [9.616, 1.11, -5.104], [0.0, 4.442, -5.104], [-1.923, 7.773, -5.104], [1.923, 1.11, -5.104], [3.846, 4.442, -5.104], [1.923, 7.773, -5.104], [5.77, 1.11, -5.104], [-1.923, 5.552, -4.318], [-3.846, 8.883, -4.318], [0.0, 2.221, -4.318], [1.923, 5.552, -4.318], [0.0, 8.883, -4.318], [3.846, 2.221, -4.318], [5.77, 5.552, -4.318], [3.846, 8.883, -4.318], [7.693, 2.221, -4.318], [-1.923, 5.552, -1.963], [-3.846, 8.883, -1.963], [0.0, 2.221, -1.963], [1.923, 5.552, -1.963], [0.0, 8.883, -1.963], [3.846, 2.221, -1.963], [5.77, 5.552, -1.963], [3.846, 8.883, -1.963], [7.693, 2.221, -1.963], [0.0, 6.662, -1.178], [-1.923, 9.993, -1.178], [1.923, 3.331, -1.178], [3.846, 6.662, -1.178], [1.923, 9.993, -1.178], [5.77, 3.331, -1.178], [-3.846, 6.662, -1.178], [0.0, 0.0, -1.178], [-1.923, 3.331, -1.178], [0.0, 6.662, 1.178], [-1.923, 9.993, 1.178], [1.923, 3.331, 1.178], [3.846, 6.662, 1.178], [1.923, 9.993, 1.178], [5.77, 3.331, 1.178], [-3.846, 6.662, 1.178], [5.77, 9.993, 1.178], [-1.923, 3.331, 1.178], [1.923, 7.773, 1.963], [5.77, 1.11, 1.963], [3.846, 4.442, 1.963], [5.77, 7.773, 1.963], [9.616, 1.11, 1.963], [7.693, 4.442, 1.963], [-1.923, 7.773, 1.963], [1.923, 1.11, 1.963], [0.0, 4.442, 1.963], [1.923, 7.773, 4.318], [5.77, 1.11, 4.318], [3.846, 4.442, 4.318], [5.77, 7.773, 4.318], [9.616, 1.11, 4.318], [7.693, 4.442, 4.318], [-1.923, 7.773, 4.318], [1.923, 1.11, 4.318], [0.0, 4.442, 4.318], [3.846, 8.883, 5.104], [7.693, 2.221, 5.104], [5.77, 5.552, 5.104], [-3.846, 8.883, 5.104], [0.0, 2.221, 5.104], [-1.923, 5.552, 5.104], [0.0, 8.883, 5.104], [3.846, 2.221, 5.104], [1.923, 5.552, 5.104], [-3.832, 8.882, 7.444], [-0.016, 2.242, 7.445], [3.827, 8.861, 7.446], [7.756, 2.186, 7.476], [5.759, 5.63, 7.475], [3.775, 2.174, 7.476], [-1.89, 5.566, 7.474], [-0.014, 8.842, 7.476], [1.885, 5.578, 7.475], [5.762, 3.331, 7.889], [-0.009, 0.0, 8.128], [-3.793, 6.687, 8.269], [1.908, 9.928, 8.27], [1.867, 3.37, 8.27], [3.782, 6.685, 8.331], [-1.924, 9.928, 8.33], [-1.879, 3.369, 8.329], [-0.007, 6.661, 8.383], [5.766, 3.33, 10.126], [-0.008, 0.005, 10.46], [-3.489, 6.804, 10.619], [1.858, 9.609, 10.623], [1.615, 3.578, 10.623], [3.625, 6.835, 10.72], [-1.972, 9.713, 10.721], [-1.665, 3.444, 10.719], [-0.014, 6.648, 10.777], [1.898, 1.233, 10.895], [9.51, 1.04, 10.892], [5.881, 7.732, 10.894], [5.89, 1.21, 10.991], [7.533, 4.504, 10.993], [3.866, 4.276, 10.991], [-1.779, 7.232, 12.845], [0.384, 4.84, 12.848], [1.37, 7.91, 12.847], [4.423, 8.72, 12.934], [-4.006, 9.471, 12.933], [-0.443, 1.793, 12.936], [5.763, 3.33, 12.963], [6.684, 6.36, 13.022], [7.925, 1.018, 13.025], [2.678, 2.614, 13.024], [3.551, 5.651, 13.133], [4.854, 0.257, 13.133], [8.876, 4.08, 13.134], [-0.008, 6.66, 14.601], [11.532, -0.002, 14.614], [-3.55, 7.683, 14.622], [2.65, 9.218, 14.622], [0.879, 3.08, 14.623], [-0.442, 8.426, 14.62], [-1.318, 5.401, 14.62], [1.738, 6.155, 14.621], [9.764, 0.512, 14.645], [6.201, 8.203, 14.645], [1.322, 1.272, 14.645], [3.088, 7.452, 14.647], [4.885, 6.939, 14.655], [0.882, 9.71, 14.651], [-2.241, 8.946, 14.647], [-3.094, 5.905, 14.652], [-0.87, 3.582, 14.648], [9.328, 2.285, 14.657], [2.19, 4.364, 14.653], [3.076, 0.766, 14.656], [5.331, 5.119, 14.684], [7.528, 2.808, 14.685], [4.428, 2.061, 14.685], [7.092, 4.604, 14.71], [6.2, 1.542, 14.71], [3.996, 3.845, 14.71], [8.883, 4.1, 16.378], [0.434, 4.874, 16.365], [-1.776, 7.173, 16.364], [-4.008, 9.476, 16.365], [-0.445, 1.789, 16.366], [3.535, 5.648, 16.377], [1.319, 7.938, 16.364], [4.869, 0.242, 16.377], [2.642, 2.562, 16.378], [6.657, 6.416, 16.377], [4.43, 8.718, 16.365], [7.987, 1.012, 16.378], [5.762, 3.331, 16.403], [7.1, 4.615, 18.101], [-1.335, 5.382, 18.093], [-3.553, 7.688, 18.094], [11.534, -0.0, 18.094], [9.317, 2.305, 18.096], [1.768, 6.151, 18.093], [-0.449, 8.454, 18.093], [3.099, 0.767, 18.095], [0.88, 3.077, 18.095], [4.876, 6.921, 18.095], [2.656, 9.222, 18.094], [6.208, 1.533, 18.101], [3.985, 3.846, 18.1], [7.544, 2.816, 18.1], [-0.891, 3.586, 18.095], [-3.109, 5.893, 18.096], [6.208, 8.2, 18.097], [9.759, 0.511, 18.097], [2.211, 4.357, 18.096], [-0.005, 6.661, 18.094], [-2.226, 8.965, 18.095], [1.325, 1.279, 18.097], [5.32, 5.128, 18.099], [3.1, 7.432, 18.095], [0.881, 9.733, 18.096], [4.429, 2.046, 18.099], [8.873, 4.1, 19.822], [0.438, 4.869, 19.819], [-1.78, 7.176, 19.819], [-4.0, 9.481, 19.82], [-0.451, 1.793, 19.819], [3.544, 5.64, 19.821], [1.325, 7.944, 19.819], [4.875, 0.257, 19.821], [2.655, 2.564, 19.82], [6.654, 6.408, 19.82], [4.432, 8.712, 19.819], [7.983, 1.024, 19.822], [5.764, 3.333, 19.822], [7.101, 4.615, 21.545], [-1.334, 5.383, 21.542], [-3.551, 7.689, 21.542], [11.534, -0.002, 21.541], [9.315, 2.304, 21.544], [1.771, 6.151, 21.541], [-0.448, 8.46, 21.542], [3.1, 0.772, 21.542], [0.881, 3.074, 21.542], [4.881, 6.918, 21.542], [2.658, 9.224, 21.542], [6.207, 1.541, 21.545], [3.989, 3.847, 21.543], [7.541, 2.819, 21.544], [-0.891, 3.585, 21.544], [-3.106, 5.894, 21.544], [6.211, 8.198, 21.542], [9.758, 0.509, 21.544], [2.214, 4.357, 21.543], [-0.003, 6.663, 21.543], [-2.223, 8.971, 21.543], [1.325, 1.281, 21.542], [5.324, 5.127, 21.544], [3.102, 7.43, 21.543], [0.881, 9.738, 21.544], [4.431, 2.054, 21.544], [8.879, 4.097, 23.268], [0.439, 4.872, 23.27], [-1.77, 7.184, 23.27], [-3.998, 9.482, 23.262], [-0.454, 1.782, 23.268], [3.546, 5.64, 23.27], [1.327, 7.946, 23.271], [4.868, 0.269, 23.27], [2.648, 2.569, 23.269], [6.668, 6.41, 23.269], [4.435, 8.703, 23.268], [7.975, 1.023, 23.268], [5.766, 3.343, 23.268]]}, "structure_relaxed_in_r2scan": {"lattice_angstrom": [[11.539, 0.0, 0.0], [-5.77, 9.993, 0.0], [-0.166, 0.578, 39.965]], "species": ["B", "B", "B", "B", "B", "B", "B", "B", "B", "B", "B", "B", "B", "B", "B", "B", "B", "B", "B", "B", "B", "B", "B", "B", "B", "B", "Hf", "Hf", "Hf", "Hf", "Hf", "Hf", "Hf", "Hf", "Hf", "Hf", "Hf", "Hf", "Hf", "Si", "Si", "Si", "Si", "Si", "Si", "Si", "Si", "Si", "Si", "Si", "Si", "Si", "Si", "Si", "Si", "Si", "Si", "Si", "Si", "Si", "Si", "Si", "Si", "Si", "Si", "Si", "Si", "Si", "Si", "Si", "Si", "Si", "Si", "Si", "Si", "Si", "Si", "Si", "Si", "Si", "Si", "Si", "Si", "Si", "Si", "Si", "Si", "Si", "Si", "Si", "Si", "Si", "Si", "Si", "Si", "Si", "Si", "Si", "Si", "Si", "Si", "Si", "Si", "Si", "Si", "Si", "Si", "Si", "Si", "Si", "Si", "Si", "Si", "Si", "Si", "Si", "Si", "Si", "Si", "Si", "Si", "Si", "Si", "Si", "Si", "Si", "Si", "Si", "Si", "Si", "Si", "Si", "Si", "Si", "Si", "Si", "Si", "Si", "Si", "Si", "Si", "Si", "Si", "Si", "Si", "Si", "Si", "Si", "Si", "Si", "Si", "Si", "Si", "Si", "Si", "Si", "Si", "Si", "Si", "Si", "Si", "Si", "Si", "Si", "Si", "Si", "Si", "Si", "Si", "Si", "Si", "Si", "Si", "Si", "Si", "Si", "Si", "Si", "Si", "Hf", "Hf", "Hf", "Hf", "Hf", "Hf", "Hf", "Hf", "Hf", "Hf", "Hf", "Hf", "Hf", "B", "B", "B", "B", "B", "B", "B", "B", "B", "B", "B", "B", "B", "B", "B", "B", "B", "B", "B", "B", "B", "B", "B", "B", "B", "B", "Hf", "Hf", "Hf", "Hf", "Hf", "Hf", "Hf", "Hf", "Hf", "Hf", "Hf", "Hf", "Hf", "B", "B", "B", "B", "B", "B", "B", "B", "B", "B", "B", "B", "B", "B", "B", "B", "B", "B", "B", "B", "B", "B", "B", "B", "B", "B", "Hf", "Hf", "Hf", "Hf", "Hf", "Hf", "Hf", "Hf", "Hf", "Hf", "Hf", "Hf", "Hf", "B", "B", "B", "B", "B", "B", "B", "B", "B", "B", "B", "B", "B", "B", "B", "B", "B", "B", "B", "B", "B", "B", "B", "B", "B", "B", "Hf", "Hf", "Hf", "Hf", "Hf", "Hf", "Hf", "Hf", "Hf", "Hf", "Hf", "Hf", "Hf"], "cartesian_positions_angstrom": [[4.58, 1.505, -14.976], [4.127, 9.895, -14.979], [-2.912, 5.312, -14.973], [5.933, 9.385, -14.968], [1.021, 2.486, -14.966], [1.928, 5.571, -14.97], [-0.73, 2.99, -14.962], [5.496, 4.554, -14.969], [5.056, 6.328, -14.973], [7.7, 2.238, -14.948], [3.232, 0.199, -14.967], [-3.371, 7.133, -14.968], [1.475, 0.679, -14.959], [-0.288, 7.902, -14.962], [1.028, 9.164, -14.964], [6.394, 7.619, -14.963], [9.457, 1.703, -14.944], [-2.074, 8.413, -14.955], [6.355, 0.986, -14.946], [7.285, 4.03, -14.948], [2.803, 8.632, -14.952], [4.145, 3.285, -14.954], [2.37, 3.792, -14.964], [3.251, 6.837, -14.967], [-1.158, 4.8, -14.946], [0.172, 6.077, -14.955], [-0.314, 1.119, -13.342], [6.898, 5.851, -13.353], [-0.8, 9.745, -13.341], [2.782, 2.009, -13.335], [4.59, 8.087, -13.335], [-1.592, 6.624, -13.32], [3.728, 5.122, -13.27], [0.648, 4.229, -13.256], [1.429, 7.343, -13.251], [8.096, 0.399, -13.252], [9.091, 3.5, -13.249], [5.911, 2.823, -13.245], [-3.835, 8.892, -13.088], [5.621, 5.28, -11.169], [-0.147, 2.512, -11.148], [7.701, 2.232, -11.193], [4.229, 1.873, -11.2], [1.931, 5.536, -11.164], [0.342, 8.882, -11.168], [-2.309, 5.404, -11.166], [3.978, 9.385, -11.199], [-5.348, 10.123, -10.824], [-4.087, 6.975, -10.85], [-2.011, 9.57, -10.823], [2.053, 3.245, -10.779], [3.852, 6.813, -10.803], [-0.098, 6.6, -10.74], [5.819, 3.204, -10.234], [7.796, 0.12, -10.233], [9.488, 3.346, -10.213], [0.106, 0.05, -8.4], [7.619, 6.727, -8.415], [-1.924, 9.888, -8.4], [1.985, 3.297, -8.348], [3.85, 6.73, -8.363], [-0.046, 6.637, -8.324], [7.741, 0.026, -7.971], [5.771, 3.288, -7.971], [9.577, 3.36, -7.954], [1.997, 1.092, -7.502], [5.759, 7.839, -7.515], [-1.97, 7.728, -7.5], [1.902, 7.733, -7.481], [3.825, 4.498, -7.487], [0.061, 4.436, -7.481], [9.721, 1.101, -7.42], [7.653, 4.54, -7.422], [5.716, 1.036, -7.423], [7.693, 4.442, -5.104], [5.77, 7.773, -5.104], [9.616, 1.11, -5.104], [0.0, 4.442, -5.104], [-1.923, 7.773, -5.104], [1.923, 1.11, -5.104], [3.846, 4.442, -5.104], [1.923, 7.773, -5.104], [5.77, 1.11, -5.104], [-1.923, 5.552, -4.318], [-3.846, 8.883, -4.318], [0.0, 2.221, -4.318], [1.923, 5.552, -4.318], [0.0, 8.883, -4.318], [3.846, 2.221, -4.318], [5.77, 5.552, -4.318], [3.846, 8.883, -4.318], [7.693, 2.221, -4.318], [-1.923, 5.552, -1.963], [-3.846, 8.883, -1.963], [0.0, 2.221, -1.963], [1.923, 5.552, -1.963], [0.0, 8.883, -1.963], [3.846, 2.221, -1.963], [5.77, 5.552, -1.963], [3.846, 8.883, -1.963], [7.693, 2.221, -1.963], [0.0, 6.662, -1.178], [-1.923, 9.993, -1.178], [1.923, 3.331, -1.178], [3.846, 6.662, -1.178], [1.923, 9.993, -1.178], [5.77, 3.331, -1.178], [-3.846, 6.662, -1.178], [0.0, 0.0, -1.178], [-1.923, 3.331, -1.178], [0.0, 6.662, 1.178], [-1.923, 9.993, 1.178], [1.923, 3.331, 1.178], [3.846, 6.662, 1.178], [1.923, 9.993, 1.178], [5.77, 3.331, 1.178], [-3.846, 6.662, 1.178], [5.77, 9.993, 1.178], [-1.923, 3.331, 1.178], [1.923, 7.773, 1.963], [5.77, 1.11, 1.963], [3.846, 4.442, 1.963], [5.77, 7.773, 1.963], [9.616, 1.11, 1.963], [7.693, 4.442, 1.963], [-1.923, 7.773, 1.963], [1.923, 1.11, 1.963], [0.0, 4.442, 1.963], [1.923, 7.773, 4.318], [5.77, 1.11, 4.318], [3.846, 4.442, 4.318], [5.77, 7.773, 4.318], [9.616, 1.11, 4.318], [7.693, 4.442, 4.318], [-1.923, 7.773, 4.318], [1.923, 1.11, 4.318], [0.0, 4.442, 4.318], [3.846, 8.883, 5.104], [7.693, 2.221, 5.104], [5.77, 5.552, 5.104], [-3.846, 8.883, 5.104], [0.0, 2.221, 5.104], [-1.923, 5.552, 5.104], [0.0, 8.883, 5.104], [3.846, 2.221, 5.104], [1.923, 5.552, 5.104], [-3.822, 8.883, 7.455], [-0.004, 2.241, 7.453], [3.849, 8.871, 7.457], [7.77, 2.187, 7.469], [5.768, 5.633, 7.472], [3.784, 2.166, 7.477], [-1.89, 5.578, 7.462], [0.009, 8.847, 7.465], [1.896, 5.568, 7.472], [5.771, 3.332, 7.824], [0.011, 0.009, 8.179], [-3.789, 6.688, 8.279], [1.927, 9.934, 8.275], [1.879, 3.365, 8.282], [3.791, 6.681, 8.321], [-1.898, 9.916, 8.332], [-1.875, 3.386, 8.31], [0.004, 6.664, 8.37], [5.77, 3.294, 10.056], [0.03, 0.035, 10.52], [-3.452, 6.79, 10.63], [1.867, 9.584, 10.624], [1.628, 3.6, 10.634], [3.618, 6.856, 10.698], [-1.936, 9.564, 10.698], [-1.649, 3.475, 10.679], [-0.032, 6.656, 10.768], [2.032, 1.222, 10.827], [9.501, 1.094, 10.832], [5.884, 7.723, 10.839], [5.888, 1.204, 10.966], [7.508, 4.472, 10.964], [3.908, 4.273, 10.966], [-1.781, 7.231, 12.835], [0.392, 4.846, 12.841], [1.358, 7.923, 12.85], [4.439, 8.716, 12.907], [-4.021, 9.489, 12.9], [-0.45, 1.782, 12.909], [5.758, 3.32, 12.962], [6.683, 6.367, 12.99], [7.926, 1.008, 13.005], [2.665, 2.62, 13.014], [3.552, 5.66, 13.095], [4.828, 0.262, 13.102], [8.88, 4.066, 13.1], [-0.014, 6.663, 14.598], [11.528, -0.0, 14.624], [-3.564, 7.684, 14.622], [2.651, 9.226, 14.625], [0.876, 3.078, 14.627], [-0.455, 8.436, 14.623], [-1.326, 5.394, 14.616], [1.742, 6.162, 14.621], [9.763, 0.509, 14.639], [6.2, 8.206, 14.64], [1.314, 1.272, 14.641], [3.09, 7.453, 14.651], [4.878, 6.942, 14.655], [0.87, 9.722, 14.648], [-2.251, 8.95, 14.653], [-3.107, 5.896, 14.646], [-0.877, 3.578, 14.655], [9.328, 2.289, 14.659], [2.197, 4.364, 14.651], [3.067, 0.763, 14.659], [5.328, 5.123, 14.666], [7.526, 2.807, 14.668], [4.421, 2.064, 14.674], [7.092, 4.603, 14.692], [6.191, 1.542, 14.692], [3.992, 3.852, 14.696], [8.874, 4.097, 16.386], [0.429, 4.875, 16.368], [-1.781, 7.176, 16.366], [-4.01, 9.474, 16.374], [-0.446, 1.792, 16.373], [3.537, 5.646, 16.384], [1.315, 7.938, 16.364], [4.866, 0.25, 16.388], [2.641, 2.567, 16.387], [6.654, 6.412, 16.379], [4.424, 8.722, 16.371], [7.977, 1.015, 16.386], [5.759, 3.329, 16.402], [7.094, 4.615, 18.109], [-1.34, 5.382, 18.098], [-3.56, 7.687, 18.096], [11.527, -0.001, 18.096], [9.311, 2.305, 18.105], [1.762, 6.153, 18.1], [-0.456, 8.454, 18.099], [3.091, 0.768, 18.104], [0.874, 3.077, 18.099], [4.871, 6.921, 18.104], [2.651, 9.222, 18.098], [6.201, 1.534, 18.105], [3.98, 3.848, 18.108], [7.538, 2.816, 18.105], [-0.895, 3.585, 18.1], [-3.115, 5.894, 18.104], [6.202, 8.199, 18.101], [9.754, 0.51, 18.101], [2.208, 4.358, 18.104], [-0.01, 6.663, 18.091], [-2.233, 8.964, 18.1], [1.321, 1.28, 18.102], [5.316, 5.129, 18.101], [3.096, 7.434, 18.1], [0.878, 9.734, 18.104], [4.425, 2.048, 18.106], [8.868, 4.098, 19.825], [0.432, 4.87, 19.827], [-1.784, 7.174, 19.827], [-4.005, 9.48, 19.823], [-0.455, 1.793, 19.827], [3.54, 5.638, 19.825], [1.32, 7.942, 19.826], [4.871, 0.256, 19.83], [2.65, 2.562, 19.826], [6.65, 6.407, 19.827], [4.427, 8.713, 19.824], [7.977, 1.023, 19.827], [5.759, 3.332, 19.829], [7.093, 4.612, 21.552], [-1.34, 5.381, 21.551], [-3.557, 7.687, 21.55], [11.526, -0.004, 21.548], [9.307, 2.304, 21.552], [1.764, 6.151, 21.552], [-0.455, 8.459, 21.548], [3.094, 0.772, 21.55], [0.874, 3.074, 21.548], [4.873, 6.917, 21.547], [2.65, 9.224, 21.551], [6.201, 1.54, 21.55], [3.983, 3.845, 21.55], [7.536, 2.818, 21.552], [-0.897, 3.583, 21.549], [-3.111, 5.892, 21.549], [6.205, 8.198, 21.55], [9.75, 0.507, 21.548], [2.211, 4.356, 21.548], [-0.009, 6.66, 21.55], [-2.228, 8.968, 21.553], [1.32, 1.28, 21.551], [5.318, 5.126, 21.547], [3.096, 7.43, 21.548], [0.876, 9.738, 21.55], [4.428, 2.053, 21.547], [8.874, 4.092, 23.278], [0.432, 4.867, 23.271], [-1.78, 7.178, 23.268], [-4.004, 9.48, 23.261], [-0.457, 1.781, 23.273], [3.542, 5.637, 23.267], [1.318, 7.943, 23.273], [4.864, 0.264, 23.273], [2.646, 2.565, 23.264], [6.66, 6.408, 23.269], [4.429, 8.706, 23.263], [7.968, 1.022, 23.277], [5.763, 3.342, 23.277]]}}, {"contact_face": "(10-10)", "contact_strains_percent": [2.2, -4.3], "area_angstrom2": 64.1, "formula": "B60Hf36Si76", "electron_barrier_eV": 0.59, "hole_barrier_eV": 0.52, "interface_energy_J_per_m2": 1.85, "k_mesh": [4, 4, 1], "largest_force_eV_per_angstrom": 0.037, "relaxation_settled": true, "thickest_mixed_layer_angstrom": 0.0, "contact_atoms": 96, "contact_atoms_over_3.6_angstrom_from_the_semiconductors": 66, "structure_from_the_learned_potential": {"lattice_angstrom": [[0.0, 6.662, 0.0], [-9.616, -3.331, 0.0], [4.152, 4.474, 39.437]], "species": ["Hf", "Hf", "Hf", "Hf", "Hf", "Hf", "B", "B", "B", "B", "B", "B", "B", "B", "B", "B", "B", "B", "Hf", "Hf", "Hf", "Hf", "Hf", "Hf", "Si", "Si", "Si", "Si", "Si", "Si", "Si", "Si", "Si", "Si", "Si", "Si", "Si", "Si", "Si", "Si", "Si", "Si", "Si", "Si", "Si", "Si", "Si", "Si", "Si", "Si", "Si", "Si", "Si", "Si", "Si", "Si", "Si", "Si", "Si", "Si", "Si", "Si", "Si", "Si", "Si", "Si", "Si", "Si", "Si", "Si", "Si", "Si", "Si", "Si", "Si", "Si", "Si", "Si", "Si", "Si", "Si", "Si", "Si", "Si", "Si", "Si", "Si", "Si", "Si", "Si", "Si", "Si", "Si", "Si", "Si", "Si", "Si", "Si", "Si", "Si", "Hf", "Hf", "Hf", "Hf", "Hf", "Hf", "B", "B", "B", "B", "B", "B", "B", "B", "B", "B", "B", "B", "Hf", "Hf", "Hf", "Hf", "Hf", "Hf", "B", "B", "B", "B", "B", "B", "B", "B", "B", "B", "B", "B", "Hf", "Hf", "Hf", "Hf", "Hf", "Hf", "B", "B", "B", "B", "B", "B", "B", "B", "B", "B", "B", "B", "Hf", "Hf", "Hf", "Hf", "Hf", "Hf", "B", "B", "B", "B", "B", "B", "B", "B", "B", "B", "B", "B"], "cartesian_positions_angstrom": [[-5.112, -0.573, -15.627], [-8.33, 2.758, -15.628], [-8.329, -0.568, -15.629], [-5.113, 2.763, -15.629], [-1.913, -0.581, -15.608], [-1.913, 2.759, -15.606], [-6.717, 1.106, -14.736], [-6.724, -2.225, -14.736], [-0.309, 1.098, -14.728], [-3.515, 1.098, -14.729], [-0.312, 4.41, -14.671], [-3.513, 4.41, -14.671], [-8.308, -2.226, -13.864], [-5.133, 1.105, -13.864], [-1.912, 1.097, -13.84], [-8.34, 1.081, -13.789], [-5.102, 4.413, -13.788], [-1.913, 4.39, -13.758], [-6.709, -0.544, -12.94], [-6.732, 2.786, -12.94], [-0.3, 6.149, -12.881], [-3.524, -0.512, -12.88], [-0.29, 2.672, -12.809], [-3.534, 2.672, -12.811], [-1.914, 4.527, -11.594], [-8.259, 1.243, -11.551], [-5.184, 4.571, -11.554], [-0.042, 0.965, -10.55], [-3.781, 0.968, -10.548], [-7.838, -0.806, -10.509], [-5.605, 2.524, -10.506], [-1.911, 2.484, -10.388], [-3.82, 0.107, -8.301], [-0.013, 0.108, -8.302], [-5.769, 3.299, -8.27], [-7.682, -0.03, -8.271], [-1.918, 3.342, -8.214], [-9.6, 1.163, -7.534], [-3.853, 4.493, -7.533], [-7.682, -2.227, -7.445], [-5.768, 1.102, -7.446], [-1.917, 1.142, -7.397], [-7.693, -2.221, -5.104], [-3.846, 4.442, -5.104], [-5.77, 1.11, -5.104], [0.0, 4.442, -5.104], [-1.923, 1.11, -5.104], [-5.77, -1.11, -4.318], [-1.923, 5.552, -4.318], [-3.846, 2.221, -4.318], [-7.693, 2.221, -4.318], [0.0, 2.221, -4.318], [-5.77, -1.11, -1.963], [-1.923, 5.552, -1.963], [-3.846, 2.221, -1.963], [-7.693, 2.221, -1.963], [0.0, 2.221, -1.963], [-3.846, 0.0, -1.178], [0.0, 6.662, -1.178], [-1.923, 3.331, -1.178], [-5.77, 3.331, -1.178], [-7.693, 0.0, -1.178], [-3.846, 0.0, 1.178], [0.0, 6.662, 1.178], [-1.923, 3.331, 1.178], [-5.77, 3.331, 1.178], [-7.693, 0.0, 1.178], [-1.923, 1.11, 1.963], [-7.693, -2.221, 1.963], [0.0, 4.442, 1.963], [-3.846, 4.442, 1.963], [-5.77, 1.11, 1.963], [-1.923, 1.11, 4.318], [-7.693, -2.221, 4.318], [0.0, 4.442, 4.318], [-3.846, 4.442, 4.318], [-5.77, 1.11, 4.318], [0.0, 2.221, 5.104], [-5.77, -1.11, 5.104], [-7.693, 2.221, 5.104], [-1.923, 5.552, 5.104], [-3.846, 2.221, 5.104], [-5.776, -1.141, 7.396], [-1.924, 5.563, 7.444], [-9.626, -1.104, 7.444], [-3.839, 2.172, 7.534], [-7.708, 2.172, 7.535], [-5.774, 3.323, 8.214], [-1.922, 3.365, 8.267], [-0.01, 0.032, 8.27], [-3.873, -0.105, 8.298], [-7.68, -0.106, 8.298], [-5.773, 4.187, 10.385], [-2.077, 4.141, 10.5], [-9.473, -2.514, 10.501], [-3.896, -0.963, 10.545], [-7.648, -0.964, 10.544], [-2.508, 2.084, 11.531], [-9.048, 2.09, 11.537], [-5.774, 2.134, 11.578], [-7.398, 3.984, 12.799], [-4.153, 3.982, 12.799], [-7.387, 0.511, 12.868], [-4.163, 0.51, 12.87], [-0.954, 3.871, 12.928], [-0.982, 0.541, 12.929], [-5.776, 2.265, 13.746], [-2.584, 2.242, 13.778], [-8.966, 2.243, 13.778], [-5.775, -1.103, 13.826], [-8.996, -1.112, 13.85], [-2.555, 5.549, 13.85], [-7.376, 2.247, 14.66], [-4.175, 2.246, 14.66], [-7.378, -1.106, 14.716], [-4.172, -1.106, 14.716], [-0.963, 2.219, 14.724], [-0.971, 5.55, 14.723], [-5.775, 3.899, 15.591], [-5.775, 0.577, 15.595], [-8.974, 0.568, 15.615], [-2.575, 3.894, 15.615], [-2.576, 0.568, 15.615], [-8.975, -2.768, 15.616], [-0.969, 2.23, 16.543], [-0.964, 5.561, 16.542], [-4.176, 2.236, 16.519], [-4.177, -1.1, 16.542], [-7.373, 2.236, 16.519], [-7.372, -1.1, 16.542], [-2.571, 2.233, 17.442], [-2.571, 5.563, 17.448], [-5.775, 2.236, 17.43], [-5.775, -1.098, 17.443], [-8.978, 2.233, 17.442], [-8.978, -1.099, 17.45], [-4.175, 0.57, 18.344], [-4.174, 3.899, 18.347], [-7.375, 0.57, 18.345], [-7.376, 3.899, 18.348], [-0.965, 3.899, 18.351], [-0.967, 0.568, 18.351], [-2.571, 2.234, 19.257], [-2.57, 5.564, 19.259], [-5.775, 2.234, 19.253], [-5.775, -1.097, 19.259], [-8.976, 2.233, 19.257], [-8.978, -1.098, 19.261], [-4.173, 2.234, 20.165], [-4.175, -1.097, 20.168], [-7.376, 2.233, 20.166], [-7.376, -1.098, 20.172], [-0.965, 5.565, 20.167], [-0.963, 2.234, 20.169], [-5.776, 0.569, 21.077], [-5.775, 3.901, 21.074], [-8.977, 0.568, 21.078], [-8.978, -2.761, 21.075], [-2.568, 3.902, 21.071], [-2.571, 0.571, 21.071], [-4.173, 2.235, 21.977], [-4.174, -1.097, 21.984], [-7.376, 2.234, 21.982], [-7.376, -1.1, 21.996], [-0.964, 5.566, 21.978], [-0.964, 2.234, 21.984], [-5.779, 2.236, 22.883], [-5.778, -1.1, 22.907], [-8.974, 2.236, 22.883], [-8.975, -1.1, 22.907], [-2.572, 5.568, 22.883], [-2.566, 2.237, 22.883]]}, "structure_relaxed_in_r2scan": {"lattice_angstrom": [[0.0, 6.662, 0.0], [-9.616, -3.331, 0.0], [4.15, 4.502, 39.464]], "species": ["Hf", "Hf", "Hf", "Hf", "Hf", "Hf", "B", "B", "B", "B", "B", "B", "B", "B", "B", "B", "B", "B", "Hf", "Hf", "Hf", "Hf", "Hf", "Hf", "Si", "Si", "Si", "Si", "Si", "Si", "Si", "Si", "Si", "Si", "Si", "Si", "Si", "Si", "Si", "Si", "Si", "Si", "Si", "Si", "Si", "Si", "Si", "Si", "Si", "Si", "Si", "Si", "Si", "Si", "Si", "Si", "Si", "Si", "Si", "Si", "Si", "Si", "Si", "Si", "Si", "Si", "Si", "Si", "Si", "Si", "Si", "Si", "Si", "Si", "Si", "Si", "Si", "Si", "Si", "Si", "Si", "Si", "Si", "Si", "Si", "Si", "Si", "Si", "Si", "Si", "Si", "Si", "Si", "Si", "Si", "Si", "Si", "Si", "Si", "Si", "Hf", "Hf", "Hf", "Hf", "Hf", "Hf", "B", "B", "B", "B", "B", "B", "B", "B", "B", "B", "B", "B", "Hf", "Hf", "Hf", "Hf", "Hf", "Hf", "B", "B", "B", "B", "B", "B", "B", "B", "B", "B", "B", "B", "Hf", "Hf", "Hf", "Hf", "Hf", "Hf", "B", "B", "B", "B", "B", "B", "B", "B", "B", "B", "B", "B", "Hf", "Hf", "Hf", "Hf", "Hf", "Hf", "B", "B", "B", "B", "B", "B", "B", "B", "B", "B", "B", "B"], "cartesian_positions_angstrom": [[-5.118, -0.597, -15.62], [-8.322, 2.734, -15.623], [-8.328, -0.593, -15.632], [-5.115, 2.736, -15.639], [-1.913, -0.599, -15.614], [-1.912, 2.732, -15.621], [-6.72, 1.08, -14.73], [-6.722, -2.251, -14.73], [-0.308, 1.074, -14.718], [-3.516, 1.079, -14.72], [-0.313, 4.388, -14.682], [-3.515, 4.388, -14.684], [-8.31, -2.247, -13.849], [-5.132, 1.083, -13.854], [-1.914, 1.083, -13.833], [-8.331, 1.055, -13.792], [-5.11, 4.38, -13.793], [-1.914, 4.366, -13.778], [-6.709, -0.571, -12.928], [-6.729, 2.757, -12.938], [-0.291, 6.123, -12.872], [-3.528, -0.535, -12.876], [-0.299, 2.659, -12.811], [-3.537, 2.658, -12.821], [-1.922, 4.505, -11.604], [-8.26, 1.23, -11.537], [-5.181, 4.548, -11.536], [-0.052, 0.975, -10.543], [-3.792, 0.963, -10.542], [-7.841, -0.814, -10.488], [-5.614, 2.502, -10.487], [-1.918, 2.476, -10.364], [-3.825, 0.124, -8.289], [-0.011, 0.126, -8.291], [-5.771, 3.329, -8.274], [-7.687, 0.001, -8.274], [-1.921, 3.367, -8.206], [-9.597, 1.176, -7.528], [-3.86, 4.506, -7.528], [-7.683, -2.204, -7.444], [-5.77, 1.126, -7.444], [-1.919, 1.158, -7.394], [-7.693, -2.221, -5.104], [-3.846, 4.442, -5.104], [-5.77, 1.11, -5.104], [0.0, 4.442, -5.104], [-1.923, 1.11, -5.104], [-5.77, -1.11, -4.318], [-1.923, 5.552, -4.318], [-3.846, 2.221, -4.318], [-7.693, 2.221, -4.318], [0.0, 2.221, -4.318], [-5.77, -1.11, -1.963], [-1.923, 5.552, -1.963], [-3.846, 2.221, -1.963], [-7.693, 2.221, -1.963], [0.0, 2.221, -1.963], [-3.846, 0.0, -1.178], [0.0, 6.662, -1.178], [-1.923, 3.331, -1.178], [-5.77, 3.331, -1.178], [-7.693, 0.0, -1.178], [-3.846, 0.0, 1.178], [0.0, 6.662, 1.178], [-1.923, 3.331, 1.178], [-5.77, 3.331, 1.178], [-7.693, 0.0, 1.178], [-1.923, 1.11, 1.963], [-7.693, -2.221, 1.963], [0.0, 4.442, 1.963], [-3.846, 4.442, 1.963], [-5.77, 1.11, 1.963], [-1.923, 1.11, 4.318], [-7.693, -2.221, 4.318], [0.0, 4.442, 4.318], [-3.846, 4.442, 4.318], [-5.77, 1.11, 4.318], [0.0, 2.221, 5.104], [-5.77, -1.11, 5.104], [-7.693, 2.221, 5.104], [-1.923, 5.552, 5.104], [-3.846, 2.221, 5.104], [-5.773, -1.161, 7.392], [-1.923, 5.533, 7.441], [-9.623, -1.131, 7.442], [-3.832, 2.154, 7.525], [-7.712, 2.154, 7.526], [-5.77, 3.292, 8.2], [-1.919, 3.328, 8.269], [-0.007, -0.006, 8.27], [-3.867, -0.126, 8.286], [-7.68, -0.127, 8.288], [-5.772, 4.177, 10.358], [-2.075, 4.15, 10.48], [-9.464, -2.525, 10.482], [-3.897, -0.973, 10.535], [-7.637, -0.984, 10.535], [-2.509, 2.1, 11.521], [-9.043, 2.089, 11.526], [-5.765, 2.144, 11.589], [-7.389, 3.989, 12.796], [-4.15, 3.99, 12.806], [-7.397, 0.527, 12.858], [-4.159, 0.522, 12.864], [-0.958, 3.891, 12.924], [-0.98, 0.556, 12.915], [-5.774, 2.282, 13.762], [-2.577, 2.267, 13.778], [-8.973, 2.262, 13.778], [-5.774, -1.098, 13.818], [-8.994, -1.099, 13.834], [-2.555, 5.564, 13.838], [-7.374, 2.259, 14.667], [-4.173, 2.259, 14.668], [-7.38, -1.09, 14.703], [-4.171, -1.094, 14.705], [-0.966, 2.235, 14.715], [-0.968, 5.566, 14.715], [-5.776, 3.914, 15.605], [-5.774, 0.583, 15.598], [-8.982, 0.581, 15.606], [-2.572, 3.91, 15.623], [-2.57, 0.58, 15.604], [-8.976, -2.754, 15.616], [-0.968, 2.244, 16.539], [-0.965, 5.58, 16.54], [-4.175, 2.253, 16.519], [-4.178, -1.087, 16.54], [-7.375, 2.25, 16.519], [-7.372, -1.088, 16.538], [-2.572, 2.24, 17.443], [-2.569, 5.574, 17.447], [-5.775, 2.243, 17.434], [-5.776, -1.088, 17.444], [-8.978, 2.242, 17.444], [-8.981, -1.091, 17.446], [-4.172, 0.58, 18.349], [-4.175, 3.908, 18.352], [-7.375, 0.58, 18.347], [-7.38, 3.907, 18.356], [-0.965, 3.906, 18.356], [-0.968, 0.577, 18.354], [-2.572, 2.243, 19.267], [-2.572, 5.577, 19.268], [-5.776, 2.242, 19.264], [-5.774, -1.087, 19.268], [-8.978, 2.244, 19.267], [-8.978, -1.088, 19.27], [-4.175, 2.24, 20.176], [-4.175, -1.092, 20.179], [-7.379, 2.238, 20.179], [-7.377, -1.091, 20.182], [-0.966, 5.568, 20.178], [-0.966, 2.24, 20.18], [-5.779, 0.572, 21.1], [-5.774, 3.907, 21.091], [-8.981, 0.572, 21.099], [-8.979, -2.756, 21.095], [-2.569, 3.906, 21.094], [-2.572, 0.577, 21.091], [-4.173, 2.244, 22.001], [-4.176, -1.089, 22.003], [-7.378, 2.24, 22.003], [-7.379, -1.09, 22.013], [-0.968, 5.572, 22.0], [-0.965, 2.243, 22.004], [-5.781, 2.241, 22.91], [-5.778, -1.097, 22.928], [-8.976, 2.24, 22.908], [-8.979, -1.099, 22.928], [-2.572, 5.567, 22.908], [-2.57, 2.241, 22.908]]}}], "notes_on_the_results": {"notes": ["the search could add or remove atoms at the chemical potentials given, as if from a reservoir, and the interface energy includes what that gained; had the two crystals been their only source, with pure elements left over, the same cells would give 3.19 J/m², or less if those elements reacted in turn"]}, "run_times": ["structure search with the learned potential PET-MAD, 7 runs (98 to 309 atoms): 345 to 1,181 s each on 16 vCPUs (AMD EPYC, Intel Xeon).", "r²SCAN relaxation in our DFT code, 2 runs (172 to 309 atoms): 193 to 813 s each on 16 vCPUs (AMD EPYC).", "r²SCAN single point in our DFT code (309 atoms): 1,771 s on 60 vCPUs (AMD EPYC).", "r²SCAN single point in our DFT code (172 atoms): 285 s on 16 vCPUs (Intel Xeon)."]}